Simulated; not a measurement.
{"material": "amorphous Lu₂Zn₂O₅ on Si", "family": "amorphous insulators on silicon, germanium and other cubic channels", "design": {"channel": "Si", "host": "Lu", "guest": "Zn", "share": 0.5, "nitrogen": 0}, "what": "one cell of amorphous Lu₂Zn₂O₅", "formula": "Lu26Zn26O65", "method": "Quenched from the melt with the learned potential PET-MAD, which also gave the vibrations, and relaxed with its cell in r²SCAN (our DFT code). The gap with vibrations is from one snapshot, so its difference from the gap at rest is noisy. A gap is at Γ. It passes over one filled level for every 20 anions, and up to as many empty ones that are spread over fewer than ten atoms. The optical permittivity is from r²SCAN in VASP.", "check_against_measurements": {"summary": "This method failed its check, against internal photoemission from one group on 12 channels and photoemission from seven groups on silicon. Between channels, a change in the insulator's conduction edge over the channel's valence edge was 0.68 eV off (root mean square), where 0.5 was allowed and predicting no change gives 0.70. A change of insulator was 0.69 eV off for electrons, against 0.64, and 0.87 for holes, against 0.92. Without silica, both were about twice as far off as predicting no change. Against internal photoemission, the conduction edges of insulators other than silica lay 0.5 eV too low on silicon, on average, and 0.5 eV too high on germanium. Barriers for holes were 0.7 eV too high on average, and Al₂O₃'s and HfO₂'s on silicon 0.9 to 2.3 eV too high. Nine of the alloy channels weren't compared, SiGe among them. The channel's gap, which the barrier for electrons subtracts, is unchecked, as are the density, the permittivity and the bonds.", "properties": {}}, "caveats": ["By our own rule, a cell is partly crystallised if its cations' strongest Bragg peak is over half a perfect crystal's. Glassy ones have 0.15 to 0.4 of it, and some lie between.", "The hybrid's gaps of these glasses can miss those of real films by about 2 eV either way. Silica's is 9.9 eV against a measured 8.9 (Afanas'ev and Stesmans, 2000)."], "quench_ps": 15.3, "partly_crystallised": false, "density_g_cm3": 7.864, "optical_permittivity_zz": 3.872, "gap_ev": {"r2scan": 2.617, "hse06": 3.805, "dielectric_dependent_pbe0": 4.614, "dielectric_dependent_pbe0_with_vibrations": 4.418}, "cations": {"Lu": {"anions_around": 6.115, "median_bond_angstrom": 2.232}, "Zn": {"anions_around": 3.885, "median_bond_angstrom": 1.978}}, "largest_force_left_ev_angstrom": 0.047, "structure_from_learned_potential": {"lattice_angstrom": [[11.536, 0.0, 0.0], [0.0, 11.536, 0.0], [0.0, 0.0, 11.536]], "sites_fractional": [["O", 0.8879, 0.4185, 0.857], ["Lu", 0.0283, 0.0326, 0.8367], ["O", 0.4142, 0.8432, 0.0572], ["O", 0.9255, 0.1298, 0.9576], ["Lu", 0.2861, 0.4524, 0.9021], ["O", 0.8833, 0.9435, 0.5528], ["Lu", 0.4723, 0.9689, 0.3295], ["Zn", 0.4769, 0.9969, 0.0328], ["O", 0.4651, 0.2351, 0.8437], ["Lu", 0.5429, 0.1982, 0.6773], ["Zn", 0.6861, 0.6748, 0.3229], ["O", 0.3979, 0.4792, 0.4691], ["O", 0.3446, 0.0923, 0.4133], ["Zn", 0.7028, 0.6618, 0.6169], ["O", 0.3931, 0.5025, 0.7535], ["O", 0.3043, 0.3153, 0.0382], ["O", 0.8348, 0.4579, 0.0795], ["O", 0.7893, 0.5458, 0.2819], ["Zn", 0.3862, 0.8293, 0.654], ["Lu", 0.9493, 0.8285, 0.4279], ["O", 0.8439, 0.9939, 0.7853], ["O", 0.4536, 0.7575, 0.7892], ["O", 0.8706, 0.1869, 0.2045], ["O", 0.1237, 0.6427, 0.6657], ["O", 0.1689, 0.153, 0.8608], ["Lu", 0.8666, 0.8246, 0.703], ["Zn", 0.0135, 0.2607, 0.2619], ["Zn", 0.1966, 0.6418, 0.1167], ["Lu", 0.6647, 0.2222, 0.4343], ["Lu", 0.5298, 0.582, 0.8467], ["O", 0.9059, 0.6674, 0.8165], ["Zn", 0.7153, 0.8953, 0.2157], ["O", 0.71, 0.239, 0.0113], ["Lu", 0.0412, 0.749, 0.925], ["Zn", 0.1995, 0.3851, 0.1563], ["O", 0.6881, 0.5477, 0.7441], ["O", 0.0618, 0.6569, 0.4127], ["Lu", 0.2238, 0.7502, 0.3634], ["O", 0.8594, 0.705, 0.5549], ["Zn", 0.1461, 0.8242, 0.6361], ["O", 0.2636, 0.9397, 0.6902], ["O", 0.9202, 0.6764, 0.055], ["O", 0.6149, 0.6292, 0.4765], ["Zn", 0.8205, 0.4533, 0.4138], ["O", 0.6748, 0.8161, 0.698], ["Zn", 0.9531, 0.7674, 0.1857], ["O", 0.7696, 0.9924, 0.0909], ["Lu", 0.9035, 0.3055, 0.0073], ["O", 0.5852, 0.9887, 0.9088], ["Lu", 0.7438, 0.0794, 0.911], ["Lu", 0.0334, 0.515, 0.7839], ["O", 0.0061, 0.1827, 0.6721], ["O", 0.3955, 0.5894, 0.9843], ["O", 0.6174, 0.4626, 0.9729], ["O", 0.8245, 0.7898, 0.2889], ["Zn", 0.4001, 0.5029, 0.2985], ["Lu", 0.3428, 0.0903, 0.818], ["O", 0.1314, 0.5528, 0.9349], ["O", 0.8544, 0.2045, 0.4716], ["O", 0.328, 0.6459, 0.2359], ["O", 0.5766, 0.8095, 0.2575], ["O", 0.7183, 0.2294, 0.7549], ["Lu", 0.4892, 0.691, 0.125], ["Zn", 0.3982, 0.2356, 0.1603], ["O", 0.0424, 0.9246, 0.9954], ["O", 0.974, 0.9806, 0.3077], ["O", 0.6352, 0.7005, 0.9644], ["Zn", 0.9942, 0.6052, 0.558], ["Zn", 0.5844, 0.3099, 0.9223], ["O", 0.4838, 0.8816, 0.4996], ["Lu", 0.0201, 0.2989, 0.5164], ["Lu", 0.2337, 0.9102, 0.1], ["Lu", 0.3203, 0.2842, 0.4558], ["O", 0.6622, 0.0921, 0.5707], ["O", 0.5056, 0.2757, 0.5134], ["O", 0.709, 0.3957, 0.521], ["Zn", 0.4782, 0.7138, 0.4763], ["O", 0.1195, 0.204, 0.3893], ["O", 0.4705, 0.0322, 0.6877], ["Lu", 0.2758, 0.5332, 0.6136], ["Zn", 0.6007, 0.9415, 0.6105], ["Lu", 0.7913, 0.5838, 0.9396], ["Zn", 0.1575, 0.2473, 0.7211], ["O", 0.6364, 0.2981, 0.2665], ["O", 0.1471, 0.0703, 0.1647], ["O", 0.2977, 0.2015, 0.638], ["Zn", 0.9381, 0.5351, 0.183], ["O", 0.3224, 0.7067, 0.5319], ["O", 0.3052, 0.9045, 0.2814], ["O", 0.1127, 0.7903, 0.2103], ["O", 0.6814, 0.0484, 0.3309], ["O", 0.9413, 0.451, 0.6125], ["O", 0.4929, 0.0999, 0.1721], ["O", 0.1323, 0.8811, 0.4716], ["Lu", 0.8385, 0.102, 0.6311], ["Lu", 0.6831, 0.1471, 0.1709], ["Lu", 0.1657, 0.0295, 0.3483], ["Zn", 0.5561, 0.4592, 0.5001], ["O", 0.967, 0.3977, 0.3581], ["O", 0.318, 0.0444, 0.9931], ["O", 0.1096, 0.5216, 0.1997], ["O", 0.5515, 0.5543, 0.2367], ["O", 0.1785, 0.4085, 0.7491], ["O", 0.3307, 0.345, 0.2703], ["O", 0.1779, 0.4144, 0.4971], ["Lu", 0.785, 0.3981, 0.7021], ["Lu", 0.6711, 0.4416, 0.1625], ["O", 0.0666, 0.2923, 0.101], ["Zn", 0.3525, 0.7507, 0.918], ["Lu", 0.9603, 0.0367, 0.1212], ["Zn", 0.3339, 0.0437, 0.5728], ["Zn", 0.8546, 0.0771, 0.3618], ["Zn", 0.1919, 0.1756, 0.0299], ["Zn", 0.6012, 0.8314, 0.8571], ["Zn", 0.1066, 0.4993, 0.369], ["O", 0.2101, 0.7581, 0.9932], ["O", 0.0418, 0.8591, 0.765]]}, "structure_after_r2scan": {"lattice_angstrom": [[11.494, -0.014, 0.02], [-0.014, 11.693, 0.425], [0.02, 0.425, 11.468]], "sites_fractional": [["O", 0.8861, 0.4236, 0.8513], ["Lu", 0.0296, 0.0315, 0.8407], ["O", 0.4133, 0.8429, 0.057], ["O", 0.9264, 0.1263, 0.9568], ["Lu", 0.2784, 0.4557, 0.9014], ["O", 0.8788, 0.9538, 0.5456], ["Lu", 0.4669, 0.982, 0.3347], ["Zn", 0.4782, 0.9978, 0.037], ["O", 0.4685, 0.2331, 0.8378], ["Lu", 0.551, 0.198, 0.6745], ["Zn", 0.7064, 0.6681, 0.3357], ["O", 0.3982, 0.4679, 0.4731], ["O", 0.3399, 0.0912, 0.4153], ["Zn", 0.7027, 0.6727, 0.6237], ["O", 0.3896, 0.5098, 0.7585], ["O", 0.3095, 0.314, 0.0349], ["O", 0.8323, 0.4489, 0.0794], ["O", 0.7904, 0.5401, 0.2828], ["Zn", 0.3896, 0.8098, 0.6413], ["Lu", 0.9545, 0.8358, 0.4225], ["O", 0.8465, 0.9918, 0.7875], ["O", 0.4552, 0.7555, 0.7935], ["O", 0.8719, 0.1916, 0.184], ["O", 0.1238, 0.6422, 0.6453], ["O", 0.1682, 0.1518, 0.8612], ["Lu", 0.8698, 0.8307, 0.702], ["Zn", 0.0072, 0.2533, 0.2572], ["Zn", 0.2322, 0.6186, 0.0992], ["Lu", 0.6622, 0.2292, 0.4298], ["Lu", 0.5247, 0.5822, 0.855], ["O", 0.9081, 0.6705, 0.8192], ["Zn", 0.7063, 0.897, 0.2325], ["O", 0.7067, 0.2301, 0.9983], ["Lu", 0.0416, 0.7471, 0.933], ["Zn", 0.2022, 0.3737, 0.1591], ["O", 0.6842, 0.5492, 0.7516], ["O", 0.0557, 0.6541, 0.3916], ["Lu", 0.2221, 0.7529, 0.3624], ["O", 0.8641, 0.7152, 0.5587], ["Zn", 0.146, 0.8211, 0.6412], ["O", 0.2729, 0.9193, 0.6889], ["O", 0.9209, 0.6668, 0.0636], ["O", 0.6203, 0.6362, 0.4838], ["Zn", 0.8324, 0.4502, 0.4221], ["O", 0.6788, 0.8178, 0.706], ["Zn", 0.9563, 0.7483, 0.1931], ["O", 0.766, 0.9909, 0.0997], ["Lu", 0.9011, 0.2983, 0.0075], ["O", 0.5882, 0.9812, 0.9133], ["Lu", 0.7452, 0.0748, 0.9128], ["Lu", 0.0315, 0.5258, 0.7767], ["O", 0.0074, 0.1869, 0.6684], ["O", 0.3824, 0.5902, 0.9969], ["O", 0.6049, 0.4549, 0.9825], ["O", 0.8241, 0.7894, 0.2924], ["Zn", 0.393, 0.5025, 0.3018], ["Lu", 0.3448, 0.0963, 0.8186], ["O", 0.131, 0.5669, 0.9193], ["O", 0.853, 0.2106, 0.4642], ["O", 0.3277, 0.6515, 0.2418], ["O", 0.5646, 0.8058, 0.2752], ["O", 0.7286, 0.2263, 0.7467], ["Lu", 0.4945, 0.6964, 0.1327], ["Zn", 0.4087, 0.2417, 0.1602], ["O", 0.0431, 0.9216, 0.9998], ["O", 0.9676, 0.0006, 0.32], ["O", 0.6319, 0.6904, 0.9753], ["Zn", 0.9906, 0.6066, 0.5417], ["Zn", 0.5726, 0.3083, 0.9295], ["O", 0.4892, 0.8864, 0.5063], ["Lu", 0.0221, 0.2961, 0.5061], ["Lu", 0.2281, 0.9112, 0.1026], ["Lu", 0.3188, 0.2799, 0.457], ["O", 0.666, 0.0934, 0.5709], ["O", 0.501, 0.2632, 0.5059], ["O", 0.7005, 0.3924, 0.5181], ["Zn", 0.4924, 0.7359, 0.4384], ["O", 0.1216, 0.2051, 0.3845], ["O", 0.4707, 0.0378, 0.6922], ["Lu", 0.2789, 0.5304, 0.6062], ["Zn", 0.5977, 0.9457, 0.6186], ["Lu", 0.792, 0.5794, 0.9384], ["Zn", 0.1544, 0.2547, 0.7221], ["O", 0.6273, 0.2925, 0.255], ["O", 0.1436, 0.0719, 0.1614], ["O", 0.2886, 0.1951, 0.638], ["Zn", 0.9441, 0.5158, 0.1806], ["O", 0.3392, 0.7007, 0.5168], ["O", 0.3057, 0.9089, 0.2826], ["O", 0.0918, 0.829, 0.2317], ["O", 0.6744, 0.0435, 0.3364], ["O", 0.9295, 0.452, 0.5897], ["O", 0.4949, 0.1013, 0.1696], ["O", 0.1323, 0.8754, 0.4739], ["Lu", 0.8393, 0.1105, 0.6359], ["Lu", 0.6892, 0.1472, 0.1698], ["Lu", 0.1629, 0.0308, 0.3473], ["Zn", 0.5594, 0.4755, 0.4882], ["O", 0.9715, 0.3989, 0.3391], ["O", 0.3201, 0.0469, 0.9965], ["O", 0.1239, 0.518, 0.1877], ["O", 0.5508, 0.5536, 0.2516], ["O", 0.1739, 0.4119, 0.751], ["O", 0.3368, 0.3452, 0.2672], ["O", 0.1767, 0.4135, 0.494], ["Lu", 0.7802, 0.4022, 0.7009], ["Lu", 0.6665, 0.4474, 0.1679], ["O", 0.0706, 0.2981, 0.0923], ["Zn", 0.35, 0.7625, 0.9189], ["Lu", 0.959, 0.0262, 0.128], ["Zn", 0.3336, 0.039, 0.5793], ["Zn", 0.837, 0.0569, 0.3975], ["Zn", 0.1934, 0.1792, 0.0281], ["Zn", 0.5992, 0.8298, 0.8631], ["Zn", 0.1124, 0.5006, 0.3579], ["O", 0.2094, 0.7606, 0.0037], ["O", 0.0438, 0.8609, 0.7682]]}, "run_times": ["r²SCAN and HSE06 on the channel's crystal in our DFT code (8 atoms): 26 s on 16 vCPUs (Intel Xeon).", "melt, quench and vibrations of the glass with PET-MAD, 6 runs (117 atoms): 1,003 to 3,613 s each on 4 vCPUs (AMD EPYC, Intel Xeon).", "r²SCAN relaxation of the glass in our DFT code, 6 runs (117 atoms): 285 to 1,067 s each on 16 vCPUs (AMD EPYC, Intel Xeon).", "levels of the glass in our DFT code, once with HSE06 and twice with dielectric-dependent PBE0, 6 runs (117 atoms): 685 to 1,386 s each on 16 vCPUs (AMD EPYC, Intel Xeon).", "melt and quench of the insulator on the channel with PET-MAD, 10 runs (230 atoms): 539 to 2,230 s each on 16 vCPUs (AMD EPYC, Intel Xeon).", "r²SCAN relaxation of the stack in our DFT code, 10 runs (230 atoms): 140 to 418 s each on 16 vCPUs (AMD EPYC, Intel Xeon)."]}